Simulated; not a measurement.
{"formula": "Sr3Au3Si", "space_group": "C2/m", "property": "Mössbauer parameters", "of": {"nucleus": "197Au"}, "method": {"name": "r²SCAN", "program": "dft", "known_error": "Those of linear gold(I) were 11 to 38% too small, and those of square-planar gold(III) up to 1.9 mm/s off, most of all where the measured one is near zero."}, "notes": ["Spin–orbit coupling is left out, which can move the gradients at and beside Au. In our tests it moved some heavy elements' by next to nothing, and Bi's in Bi₂Se₃ by over half.", "The line was fitted to shifts from −1.47 to +2.45 mm/s, so one outside that range may be further off."], "caution": "The crystal's structure or ground state is in some doubt; see the notes after the results.", "values": {"sites": {"Au1": {"isomer_shift_mm_per_s": null, "quadrupole_splitting_mm_per_s": 4.83, "Vzz_1e21_V_per_m2": 42.6, "asymmetry": 0.66, "Vzz_axis": "at 89° to its shortest bond (to Si)"}, "Au2": {"isomer_shift_mm_per_s": null, "quadrupole_splitting_mm_per_s": 1.47, "Vzz_1e21_V_per_m2": 12.9, "asymmetry": 0.68, "Vzz_axis": "along b"}, "Au3": {"isomer_shift_mm_per_s": null, "quadrupole_splitting_mm_per_s": -4.01, "Vzz_1e21_V_per_m2": -36.8, "asymmetry": 0.43, "Vzz_axis": "towards a neighbouring Si"}}}, "structure": {"cell": {"a": 11.565, "b": 4.376, "c": 16.765, "beta": 114.21}, "sites": [["Sr", "4i", 0.0844, 0, 0.408], ["Sr", "4i", 0.0924, 0, 0.9209], ["Sr", "4i", 0.2742, 0, 0.2252], ["Au", "4i", 0.3784, 0, 0.4314], ["Au", "4i", 0.3795, 0, 0.9247], ["Au", "4i", 0.4304, 0, 0.7621], ["Si", "4i", 0.2198, 0, 0.627]], "relaxed_in": "r²SCAN", "starting_structure": "a calculated one from the Alexandria database"}, "ground_state": {"method": "r²SCAN", "program": "dft", "energy_above_hull_meV_per_atom": 37, "magnetic_order": "none"}, "notes_on_the_results": {"notes": ["The parameters are for atoms at rest. Velocities are for the γ ray of 77.3 keV. The splitting has the sign of eQVzz, for the ground level's tabulated quadrupole moment Q of +547 mb (Stone, IAEA, INDC(NDS)-0833, 2021). A site's number counts its element's sites in the structure's order.", "At Au1 the isomer shift comes out as +5.18 mm/s.", "At Au2 the isomer shift comes out as +6.73 mm/s.", "At Au3 the isomer shift comes out as +5.85 mm/s.", "By Löwdin's projections in the DFT code, Au1's d orbitals hold 9.60 electrons, and dxy + dx²−y² − (dxz + dyz)/2 − dz² is −0.07, with z along the axis of Vzz; Au2's d orbitals hold 9.71 electrons, and dxy + dx²−y² − (dxz + dyz)/2 − dz² is 0.00, with z along the axis of Vzz; Au3's d orbitals hold 9.68 electrons, and dxy + dx²−y² − (dxz + dyz)/2 − dz² is +0.06, with z along the axis of Vzz. These counts move charge from anions to cations, so they compare only between sites with like neighbours, and to about 0.03 electron. A positive imbalance makes Vzz more positive, but uneven p orbitals, which aren't counted, often outweigh it.", "The isomer shift is against a source in Pt, from the density at the nucleus by a straight line that is fitted to the measured shifts of 12 sites. It misses those by nearly a fifth of their range, so the shift isn't given as a value.", "The remaining notes are on the crystal's structure and ground state.", "The crystal's relaxation moved far from the starting structure."]}, "run_times": {"this_property": ["r²SCAN single point with electric field gradients (14 atoms, 540 k-points): 35 s on 16 vCPUs (Intel Xeon).", "r²SCAN single point with electric field gradients on a coarser k-mesh as a check (14 atoms, 288 k-points): 91 s on 4 vCPUs (Intel Xeon).", "r²SCAN single point (14 atoms, 288 k-points): 69 s on 16 vCPUs (Intel Xeon).", "Together these used 34 vCPU-minutes."]}}